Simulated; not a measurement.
{"formula": "Ca3SiO", "space_group": "Pnma", "property": "refractive index and optical absorption", "method": {"name": "r²SCAN by independent particles, moved to HSE06's gap, without excitons, local fields, phonons or spin–orbit coupling", "program": "dft", "known_error": "In our tests on 54 crystals with direct gaps over 1.2 eV, it missed the refractive index measured below the gap by 3% on average, while Abbe numbers were about a quarter too high, and absorption near the edge was often only half the measured."}, "caution": "The crystal's structure or ground state is in some doubt; see the notes after the results.", "values": {"refractive_index_at_long_wavelengths": 3.52, "electronic_permittivity": 12.4, "refractive_index_at_589_nm": 3.3, "refractive_index_at_589_nm_by_polarisation": {"along a": 3.29, "along b": 3.31, "along c": 3.32}, "birefringence_at_long_wavelengths": 0.01, "birefringence_at_589_nm": 0.028, "abbe_number": null, "onset_of_direct_absorption_at_1_per_μm_eV": 0.62, "onset_above_band_gap_eV": 0.01, "onset_of_direct_absorption_at_10_per_μm_eV": 1.21, "direct_absorption_at_589_nm_per_μm": 24, "efficiency_of_an_ideal_solar_cell_0.5_μm_thick_by_direct_absorption_percent": 19.3}, "structure": {"cell": {"a": 6.638, "b": 9.397, "c": 6.656}, "sites": [["Ca", "4c", -0.0017, 0.25, 0.0343], ["Ca", "8d", 0.2362, 0.5176, 0.2638], ["Si", "4c", 0.0056, 0.25, 0.5007], ["O", "4a", 0, 0, 0]], "relaxed_in": "r²SCAN", "starting_structure": "a measured one from the Crystallography Open Database"}, "ground_state": {"method": "r²SCAN", "program": "dft", "energy_above_hull_meV_per_atom": 0, "magnetic_order": "none"}, "notes_on_the_results": {"notes": ["Every transition is moved up by 0.28 eV, which makes the least direct gap 0.61 eV, as in HSE06. That is also its band gap.", "The transition across r²SCAN's least direct gap, at Γ, is allowed: its Kane energy 2|p|²/m is 3.8 eV, as a mean over polarisations (3.8 along a, 3.8 along b and 3.7 along c). Several states lie at each end, and the Kane energy is summed over those at one end.", "The polarisations' onsets lie close together: their spread, from where one reaches 1 per μm to where all do, is 0.01 eV.", "Up to 8 eV, the mean ε₂, smoothed, has peaks of 9.0 at 2.6 eV and 13 at 3.7 eV.", "Light of 589 nm lies above the direct gap, so the index there is the real part of a complex one, which we haven't tested and which can change fast with the wavelength. The mean index doesn't rise from 656 nm to 486, where it is 3.36 and 3.21, so it has no Abbe number.", "Sunlight (AM1.5G) offers 61.8 mA/cm² above the band gap of 0.61 eV, of which a film 500 nm thick on a mirror, with no reflection at its front, absorbs 61.5. With only the radiative loss of a perfect absorber with that gap, a film's efficiency would be 19.3%.", "The onsets share the error of HSE06's gap. In our tests on 27 semiconductors to which it gave under 1 eV, HSE06 missed the measured gap by 0.2 eV on average.", "The remaining notes are on the crystal's structure and ground state.", "In r²SCAN, a gap as narrow as this crystal's is often half the real one, or less."]}, "run_times": {"this_property": ["HSE06 single point (20 atoms, 32 k-points): 71 s on 16 vCPUs (AMD EPYC).", "r²SCAN single point with independent-particle optics, 2 runs (20 atoms, 90 k-points): 59 s (1 k-point for the optics, 85 empty bands) and 50 min (139 empty bands) on 4 vCPUs (Intel Xeon).", "Together these used 3.7 vCPU-hours."]}}